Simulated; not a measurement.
{"formula": "YWN3", "space_group": "Ama2", "property": "Seebeck coefficient against doping and temperature", "of": {"carriers": "holes"}, "method": {"name": "Boltzmann equation at a constant relaxation time, on HSE06's bands with spin–orbit coupling, as our own script fitted them to its levels and r²SCAN's", "program": "The DFT code and BoltzTraP2 26.3.1", "known_error": "In our only tests with gaps over 1 eV in r²SCAN, on three oxides and TiCoSb, whose gaps reach 2.2 eV, it fell short of all 14 measured coefficients, typically by a third."}, "notes": ["BoltzTraP2 interpolated the bands from 460 k-points that symmetry leaves distinct, and misses further points near the edges by about 1 meV.", "Each mass is that of one parabolic band with as many holes and the same conductivity or Seebeck coefficient.", "While one sign of carrier conducts, the coefficient depends on how the relaxation time changes with energy, and not on its length. The second set of values has scattering in proportion to the density of states, which in doped crystals missed measurements by more, nearly always falling short, and sometimes had the wrong sign.", "Doping only moves the Fermi level in the static crystal's bands, which is crude at 10²¹ per cm³. Phonon drag and polarons are left out, and whether the crystal can be so doped or so heated isn't calculated.", "The remaining notes are on the crystal's structure and ground state.", "The gap in r²SCAN is typically 20 to 30% too narrow, by our tests."], "caution": "Some of these results are doubtful; see the notes after them.", "values": {"net_doping_per_cm3": [1e+18, 1e+19, 1e+20, 1e+21], "seebeck_coefficient_microvolt_per_K": {"300 K": [675, 477, 284, 117], "600 K": [756, 558, 360, 167], "900 K": [788, 590, 391, 193]}, "seebeck_coefficient_with_scattering_by_density_of_states_microvolt_per_K": {"300 K": [583, 386, 199, 74], "600 K": [704, 506, 311, 139], "900 K": [757, 559, 362, 172]}, "seebeck_coefficient_by_axis_microvolt_per_K": {"a": {"300 K": [679, 481, 288, 121], "600 K": [758, 560, 362, 167], "900 K": [786, 588, 389, 189]}, "b": {"300 K": [654, 456, 260, 75], "600 K": [742, 543, 346, 165], "900 K": [807, 609, 412, 226]}, "c": {"300 K": [616, 419, 225, 64], "600 K": [724, 526, 330, 159], "900 K": [816, 618, 422, 246]}}, "conductivity_over_relaxation_time_1e18_per_ohm_m_s": {"300 K": [0.025, 0.25, 2.4, 20], "600 K": [0.018, 0.18, 1.8, 16], "900 K": [0.015, 0.15, 1.5, 14]}, "conductivity_over_relaxation_time_by_axis_1e18_per_ohm_m_s": {"a": {"300 K": [0.066, 0.66, 6.5, 55], "600 K": [0.051, 0.51, 5.0, 45], "900 K": [0.041, 0.41, 4.0, 37]}, "b": {"300 K": [0.0055, 0.054, 0.53, 3.5], "600 K": [0.0033, 0.033, 0.32, 2.6], "900 K": [0.0027, 0.027, 0.27, 2.4]}, "c": {"300 K": [0.0029, 0.028, 0.26, 1.3], "600 K": [0.0014, 0.014, 0.14, 1.0], "900 K": [0.0011, 0.011, 0.11, 0.98]}}, "fermi_level_below_the_valence_band_top_eV": {"300 K": [-0.13, -0.07, -0.01, 0.07], "600 K": [-0.33, -0.22, -0.09, 0.04], "900 K": [-0.55, -0.38, -0.2, 0.0]}, "conductivity_mass_in_electron_masses": {"300 K": [1.1, 1.1, 1.2, 1.4], "600 K": [1.5, 1.5, 1.5, 1.7], "900 K": [1.9, 1.9, 1.9, 2.1]}, "seebeck_mass_in_electron_masses": {"300 K": [4.1, 4.1, 4.2, 4.4], "600 K": [3.8, 3.8, 3.8, 3.6], "900 K": [3.3, 3.3, 3.2, 3.0]}, "highest_power_factor_over_relaxation_time_1e10_W_per_m_K2_s": {"300 K": 29, "600 K": 46, "900 K": 50}, "doping_at_that_power_factor_per_cm3": {"300 K": 6e+20, "600 K": 8e+20, "900 K": 1e+21}, "seebeck_coefficient_at_that_power_factor_microvolt_per_K": {"300 K": 155, "600 K": 183, "900 K": 193}, "gap_of_these_bands_eV": 2.5}, "structure": {"cell": {"a": 3.746, "b": 14.556, "c": 5.427}, "sites": [["Y", "4b", 0.25, 0.1704, 0], ["W", "4b", 0.25, 0.4117, 0.0486], ["N", "4b", 0.25, 0.0553, 0.6384], ["N", "4b", 0.25, 0.3033, 0.2284], ["N", "4b", 0.25, 0.3827, 0.7273]], "relaxed_in": "r²SCAN", "starting_structure": "a calculated one from the Materials Project"}, "ground_state": {"method": "r²SCAN", "program": "dft", "energy_above_hull_meV_per_atom": 35, "magnetic_order": "none"}, "notes_on_the_results": {"notes": ["The bands are r²SCAN's, corrected by a fit to HSE06's own levels at 54 k-points. Near the edges the fit misses a point that is left out of it by about 2 meV, on average.", "The bands have a gap of 2.50 eV, against a gap of 1.77 eV in r²SCAN with spin–orbit coupling.", "Within 0.3 eV of their top, the valence bands have maxima at a point near k = (0.31, 0, 0) (2 valleys) and at the zone-boundary point k = (0, 1, 0) (one valley, 0.22 eV lower). Here k is in the reciprocal axes of the conventional cell. Valleys with a barrier of under 15 meV between them count as one.", "The values without an axis are for grains of all orientations side by side. It can conduct under 5% as well along c as it does at best, so the coefficient there is of little use.", "The highest power factor is sought among the dopings of 10¹⁷ to 10²¹ per cm³ that give the coefficient the carriers' own sign, and leave the Fermi level within 0.5 eV of the gap. At 900 K it is still rising at one of those limits.", "The remaining notes are on the crystal's structure and ground state.", "The crystal lies 35 meV per atom above another structure of this formula, one from our own calculations in space group Pnma."]}, "run_times": {"this_property": ["r²SCAN+SOC single point with band energies, 8 runs (10 atoms, 80 k-points): from 8 s (bands at 11 k-points) to 24 s (bands at 124 k-points) on 16 vCPUs (AMD EPYC), summing to 2.2 min.", "Gaussian-process model of a hybrid's correction to the bands, 3 runs: 3 to 4 s each on 4 vCPUs (AMD EPYC), summing to 11 s.", "HSE06+SOC single point with band energies, 2 runs (10 atoms, 32 k-points, light settings): 88 s (bands at 24 k-points) and 95 s (bands at 19 k-points) on 16 vCPUs (AMD EPYC).", "BoltzTraP2, band interpolation and Boltzmann transport (10 atoms, 14 bands, 460 irreducible k-points): 6 s on 4 vCPUs (AMD EPYC).", "BoltzTraP2, band interpolation and search for valleys (10 atoms, 14 bands, 460 irreducible k-points): 3 s on 4 vCPUs (AMD EPYC).", "Together these used 85 vCPU-minutes."]}}